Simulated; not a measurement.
{"formula": "CuZn2WO6", "space_group": "P2_1/c", "property": "effective masses", "method": {"name": "r²SCAN without spin–orbit coupling or phonons, as the bare bands' conductivity masses, averaged over each edge's carriers at 300 K", "program": "The DFT code and BoltzTraP2 26.3.1"}, "notes": ["A carrier's mass is the harmonic mean over directions.", "The distance to the next band is the least at one k-point, among the states within 0.1 eV of the edge.", "Spin–orbit coupling on its heavy atoms can change the masses markedly.", "The moments are held in their order, which a real crystal may have lost at 300 K. Another order, even of nearly the same energy, can halve or double a heavy mass.", "Values are capped at 50 mₑ. A heavier mass is only rough, and the interpolation's noise can make it far too light.", "The remaining notes are on the crystal's structure and ground state.", "r²SCAN can choose the wrong magnetic order, or give one to a crystal that really has none."], "caution": "Some of these results are doubtful; see the notes after them.", "structure": {"cell": {"a": 4.951, "b": 5.079, "c": 9.826, "beta": 120.85}, "sites": [["Cu", "2a", 0, 0, 0], ["Zn", "4e", 0.2241, 0.0296, 0.7357], ["W", "2d", 0.5, 0, 0.5], ["O", "4e", 0.2098, 0.7035, 0.3942], ["O", "4e", 0.1394, 0.1931, 0.4558], ["O", "4e", 0.4443, 0.1179, 0.3018]], "relaxed_in": "r²SCAN", "starting_structure": "a calculated one from the Alexandria database"}, "values": {"electron_mass_mₑ": 4.2, "electron_masses_by_direction_mₑ": {"along a": 2.8, "along b": 3.0, "normal to the ab plane": 49}, "electron_density_of_states_mass_mₑ": 9.6, "effective_density_of_conduction_states_at_300_K_per_cm3": 7.5e+20, "distance_to_the_next_conduction_band_of_its_spin_eV": 0.0, "hole_mass_mₑ": 9.2, "hole_masses_by_direction_mₑ": {"along b": 6.0, "at 2° from a": 6.8, "at 2° from the normal to the ab plane": "over 50"}, "hole_density_of_states_mass_mₑ": 13, "effective_density_of_valence_states_at_300_K_per_cm3": 1.2e+21, "distance_to_the_next_valence_band_of_its_spin_eV": 0.0}, "ground_state": {"method": "r²SCAN", "program": "dft", "energy_above_hull_meV_per_atom": 101, "magnetic_order": "antiferromagnetic"}, "notes_on_the_results": {"notes": ["Holes: 5.99 mₑ along b, 6.75 at 2° from a and 93 at 2° from the normal to the ab plane, with a harmonic mean of 9.21. Their density-of-states mass, with all bands and valleys, is 12.8 mₑ. Two bands of one spin meet at the edge, to within 5 meV.", "HSE06 puts a band edge in another valley, so the masses may differ from these.", "The gap of these bands, 1.44 eV, is well under HSE06's, 3.37, but HSE06 can overstate the gaps of such compounds, so either may be the nearer.", "The magnetic cell is twice as large as the crystal's primitive cell. That folds the bands, so the next band can be the same one, brought from another wavevector.", "The remaining notes are on the crystal's structure and ground state.", "Another structure of this formula, one from the Materials Project in space group P1, lies 17 meV per atom below the crystal.", "Without a U, the gap in r²SCAN of a compound with moments on an open d shell can be several times too narrow."], "on_the_method": {"known_error": "We have no test on magnets or on bands as narrow as its electrons' and holes', whose masses depend strongly on the functional, and whose real carriers often hop as small polarons."}}, "run_times": {"this_property": ["r²SCAN single point with band energies, 10 runs (40 atoms, 96 k-points, spin-polarised): from 51 s (bands at 2 k-points) to 5.7 min (bands at 160 k-points) on 16 vCPUs (Intel Xeon), summing to 40 min.", "BoltzTraP2, band interpolation and Boltzmann transport (40 atoms, 16 bands, 543 irreducible k-points): 6 s on 4 vCPUs (Intel Xeon).", "Together these used 11 vCPU-hours."]}}